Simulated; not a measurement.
{"formula": "Zr4GaP", "space_group": "P4/mcc", "property": "relaxed structure and formation energy", "method": {"name": "r²SCAN", "program": "dft", "known_error": "On alloys and other crystals with few anions or none in our tests, it missed measured formation enthalpies by 0.05 eV per atom and volumes by 1.5% on average. Its competing phases and elements may have used one too. Put on one zero, their energies agreed within 0.13 meV per atom in nine of ten, but about one magnetic run in fifty ended in another state."}, "notes": ["A learned potential took the relaxation's first steps, and DFT finished it. No distortion of lower symmetry was looked for, except any that an order of spins or orbitals brings, so the crystal may be unstable against one.", "The hull is built from a list of measured and predicted phases of these elements, in the same method. Most of those were relaxed by a learned potential and then loosely by DFT, which in a few left the potential's cell as it was.", "In our tests the cohesive energies of 22 transition metals missed by 0.4 eV per atom on average, and a compound carries its elements' errors in proportion.", "The states at the Fermi level are averaged over about 0.1 eV."], "values": {"formation_energy_eV_per_atom": -0.866, "energy_above_hull_meV_per_atom": 26, "cohesive_energy_eV_per_atom": 5.7, "band_gap_eV": 0.0, "states_at_fermi_level_per_eV_per_atom": 0.54, "unenhanced_sommerfeld_coefficient_mJ_per_K2_per_mol_of_atoms": 1.27, "density_g_per_cm3": 6.66, "volume_Å3_per_atom": 19.35, "magnetic_order": "none", "dimensions_of_bonding": 3, "is_polar": false, "nearest_neighbours_Å": {"Ga–Ga": 2.7, "P–P": 2.7, "Zr–P": 2.77}, "neighbours": {"Zr": "2 P at 2.77 Å, 2 Ga at 2.87 Å and 11 Zr at 2.91 to 3.58 Å", "Ga": "2 Ga at 2.70 Å and 8 Zr at 2.87 Å", "P": "2 P at 2.70 Å and 8 Zr at 2.77 Å"}, "lowest_mixture_of_other_formulas": [{"formula": "Zr3Ga2", "space_group": "P4/mbm", "share_of_atoms": 0.417, "formation_energy_eV_per_atom": -0.619, "structure_is_from": "the Materials Project"}, {"formula": "Zr3P", "space_group": "P4_2/n", "share_of_atoms": 0.4, "formation_energy_eV_per_atom": -0.944, "structure_is_from": "the Materials Project"}, {"formula": "Zr7P4", "space_group": "C2/m", "share_of_atoms": 0.183, "formation_energy_eV_per_atom": -1.286, "structure_is_from": "the Materials Project"}], "energy_above_that_mixture_meV_per_atom": 6}, "structure": {"cell": {"a": 6.56, "c": 5.396}, "sites": [["Zr", "8m", 0.1634, 0.3496, 0], ["Ga", "2a", 0, 0, 0.25], ["P", "2c", 0.5, 0.5, 0.25]], "relaxed_in": "r²SCAN", "before_relaxation": {"source": "a calculated one from the Alexandria database", "space_group": "P4/mcc", "cell": {"a": 6.593, "c": 5.38}, "sites": [["Zr", "8m", 0.1635, 0.3496, 0], ["Ga", "2a", 0, 0, 0.25], ["P", "2c", 0.5, 0.5, 0.25]]}}, "notes_on_the_results": {"notes": ["The formation energy is relative to ω-Zr (lower in r²SCAN than its usual form), α-Ga and black P (measured enthalpies usually start from red P or else from white P, which lies higher).", "The crystal lies 26 meV per atom above another structure of this formula, one from our own calculations in space group I422. That structure has a formation energy of −0.892 eV per atom and 19.4 Å³ per atom, and is listed with 6 atoms in its primitive cell. On its own mesh of k-points, that structure's gap is zero in r²SCAN.", "The relaxed crystal is itself among the listed phases, one from Alexandria.", "No lower state came from starting with parallel spins."]}, "run_times": {"relaxation_and_ground_state": ["The learned potential PET-MAD, first guess at the structure, which DFT may not use (12 atoms): 12 s on 4 vCPUs (Intel Xeon).", "r²SCAN single point, 5 runs (12 atoms): from 9 s (144 k-points, light settings) to 24 s (384 k-points) on 4 vCPUs (AMD EPYC), summing to 80 s.", "r²SCAN relaxation (12 atoms, 160 k-points, 6 steps): 10 s on 16 vCPUs (AMD EPYC).", "r²SCAN single point with band energies (12 atoms, 180 k-points, bands at 100 k-points): 11 s on 16 vCPUs (AMD EPYC).", "Together these used 12 vCPU-minutes."]}}